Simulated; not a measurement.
{"property": "core-level binding energies and their shifts (XPS)", "surface": "bare α-Al₂O₃(0001)", "species": "HfCl4 (hafnium tetrachloride), adsorbed whole. Its Hf is bonded to 3 O of the surface; 3 of its Cl are each bonded to 1 Al of the surface.", "structure_from": "r²SCAN+rVV10 in our DFT code relaxed it, after a search with a learned potential. It's the lowest structure found in which the adsorbate stays whole, but the search also met a lower product of a reaction. In that functional it lies at -4.37 eV from the clean slab and the free adsorbate.", "series": ["Core levels after adsorption of compounds of Hf on bare α-Al₂O₃(0001), changing the ligands", "Core levels after adsorption of the compounds MCl4 on bare α-Al₂O₃(0001), changing the central atom M", "Core levels after adsorption of HfCl4 on bare oxides, changing the oxide", "Core levels after adsorption of HfCl4 on bare Al₂O₃, changing its form and face", "Core levels after adsorption of HfCl4 on α-Al₂O₃(0001), changing how the surface is ended"], "slab": "The slab was cut from the bulk crystal, with 4 Al–O₃–Al layers, of which the lowest is held. Its back is bare and relaxed. Here its cell has 56 Al, 84 O, Hf and 4 Cl in all, on 1.37 nm², which makes 0.73 of the added species per nm².", "definition": "A binding energy is the energy that takes one electron out of that atom's core shell, with the other electrons relaxed and the nuclei held, as in the main line of an X-ray photoelectron spectrum (XPS). It counts from the clean face's vacuum level, with the substrate's own lines held where they are on the clean face, as spectra are aligned in practice. A measured spectrum counts from the sample's Fermi level, and so lies several eV lower, so it's the distances between the lines here, the substrate's included, that compare with one. A shift is this line less the other, so that a positive one is a higher binding energy. Its initial-state part is the change in the depth of the shell's Kohn–Sham level without a hole, and its final-state part is the rest, which is negative where the hole is better screened. Satellites, multiplets and vibrations are left out.", "method": "Plane-wave PAW DFT in VASP 6.6.1, in r²SCAN, HSE06 and PBEsol, all on that one structure, with a cutoff of 450 eV, real-space projectors, Gaussian smearing of 0.05 eV, the Γ point, and the Coulomb kernel cut off across the vacuum. The PAW files are Al_GW, O, Hf_sv_GW and Cl_GW. Each energy is the difference of two self-consistent total energies, with and without the hole (ΔSCF). The hole is spherical and has no spin, and the rest of the core is frozen. The runs have no spin. The electron leaves the slab. Our own classical correction turns the thin slab, with a hole in every cell, into a thick solid with one hole. It treats the hole as a charge in a layered dielectric (after Komsa and Pasquarello, Phys. Rev. Lett. 110, 095505, 2013), whose permittivity is the slab's own answer to a field in r²SCAN. With a hole the bands' fillings are held, with few or no empty bands, so VASP's warnings of too few bands and of their order are expected. The energy is minimised until a step gains under 3 meV, or for at most 16 steps (twice, if those still gain over 30), in PBEsol from the ground state's orbitals, and then in each other functional from the last one's. That aims at the state which grows out of the ground state, though where the hole pulls an empty level down, electrons can drift into it. Charges are Bader's, from critic2, and count the hole's own. They're only a rough guide to a shift, since a hole makes its atom's basin swell, and the border between two atoms of one element moves easily. So a species' gain of Bader electrons overstates what the hole draws from the slab, most of all where its atom is bonded to the surface. A bond here is a distance within about 0.4 Å of the sum of two covalent radii.", "scale": "The calculation gives only differences, so each functional is made to match one measured line of each element, which no shift depends on: Hf 4f7/2 at 14.2 eV from the Fermi level in hafnium (as given by the X-Ray Data Booklet), with HSE06 made to match r²SCAN on HfCl4 gas instead; Cl 2p3/2 at 207.39 eV in HCl gas (as given by Beach, 1985); O 1s at 539.9 eV in H2O gas (as given by Ozaki et al., 2016); Al 2p3/2 at 72.7 eV from the Fermi level in aluminium (as given by Preobrajenski et al., 2021), with HSE06 made to match r²SCAN on AlCl3 gas instead. ", "known_errors": "Our lab check was on OH, water and small molecules on oxides, half of them on TiO₂. r²SCAN missed 14 measured shifts between two lines of one element in one sample by 0.30 eV on average, or 11% of their mean size (HSE06 by 0.31 eV and PBEsol by 0.29 eV), and by 1.1 at most, and had the right sign in 14 of the 14 of 0.2 eV or more. It missed 4 distances between lines of unlike elements by 0.34 eV on average, or 0.16% (HSE06 by 0.26 eV and PBEsol by 0.53 eV), and by 0.5 at most. That met our own marks. It had no case like this one, with such a species on this sort of substrate, so these values' errors may be larger. A transition metal's own line in a compound is less sure: r²SCAN missed 6 measured shifts of Ti, Cr, Fe and Co between gases by 0.45 eV on average, or 18% (HSE06 by 0.30 eV). The scale of Hf and Al is set in a metallic crystal, and carries over to other materials less well. On such scales r²SCAN's binding energies of gases were off from measurements by -0.1 to +0.1 eV for Sn, -1.2 to -0.3 eV for Ti, -1.1 to -0.3 eV for Cr, +0.3 to +0.4 eV for Fe and +0.2 to +0.9 eV for Co (at most 0.3%), and no other element was tested. A distance between such a line and another element's has that error too, and shifts between like compounds should be surer. On the molecules by which we chose the PAW files, r²SCAN's shifts differed on average from those of all-electron PySCF, whose whole core relaxes, by 0.04 eV for Hf (2%; 3 molecules; 0.25 eV in the final-state part alone), 0.09 eV for Cl (3%; 7 molecules; 0.03 eV in the final-state part alone), 0.03 eV for O (2%; 8 molecules; 0.05 eV in the final-state part alone) and 0.15 eV for Al (6%; 6 molecules; 0.09 eV in the final-state part alone). In tests on a few insulators and semiconductors, a line moved by 0.03 eV on average and 0.16 at most with the holes twice as far apart, at the same coverage (21 holes, in PBEsol); by 0.03 eV on average and 0.10 at most with a thicker slab (9 holes, in PBEsol); by 0.01 eV on average and 0.08 at most with a finer k-mesh (15 holes, in PBEsol); by 0.03 eV on average and 0.13 at most with a cutoff of 600 eV and exact projectors (9 holes, in r²SCAN). Between our thin slabs of one compound, the distance of the substrate's own lines from each other varies by up to about 0.4 eV (0.7 in SrTiO₃). No shift of a surface species from a free molecule was checked against measurements, and such a one also has the error of the face's vacuum level. The lines are for this coverage, and include the field of the species in the other cells. In three PBEsol tests outside metals, a quarter of the coverage moved a line by 0.14 to 0.37 eV, or 14 to 27% of the species' change to the vacuum level. A line also depends on its structure: bonds 0.02 Å shorter moved one molecule's Hf 4f by 0.22 eV.", "substrate": {"about": "Its own lines are of a hole on one atom near the clean slab's middle, which is only 3 Å under its outermost atoms, moved by their initial-state shifts to the mean of that element's atoms there.", "binding_energy_eV": {"Al 2p3/2": {"r²SCAN": 78.69, "HSE06": 78.57, "PBEsol": 78.47}, "O 1s": {"r²SCAN": 535.34, "HSE06": 535.24, "PBEsol": 535.46}}, "electronic_permittivity_in_the_slab's_middle_in_r²SCAN": 3.2, "change_of_the_vacuum_level_from_the_clean_face's_in_r²SCAN_eV": 0.52}, "lines": [{"line": "Hf 4f7/2", "atom": "Hf1", "which_is": "Hf in HfCl4, bonded to 4 Cl, and to 3 O of the surface", "atoms_like_it_with_itself": 1, "bond_lengths_ang": {"Cl": [2.41, 2.56, 2.59, 2.62], "surface O": [2.07, 2.12, 2.28]}, "height_over_the_clean_face's_outermost_heavy_atom_ang": 1.5, "binding_energy_eV": {"r²SCAN": 22.85, "HSE06": 22.85, "PBEsol": 22.4}, "shifts": [{"from": "free HfCl4's Hf bonded to 4 Cl", "eV": {"r²SCAN": -1.42, "HSE06": -1.42, "PBEsol": -1.49}, "initial-state_part_in_r²SCAN_eV": -0.31, "final-state_part_in_r²SCAN_eV": -1.11}], "in_r²SCAN": {"bader_charge_without_and_with_the_hole_e": [2.5, 2.52], "species'_gain_of_bader_electrons_with_the_hole": 0.42, "correction_for_the_hole's_images_already_included_eV": 2.38}}, {"line": "Cl 2p3/2", "atom": "Cl2", "which_is": "Cl in HfCl4, bonded to Hf, and to Al of the surface", "atoms_like_it_with_itself": 2, "bond_lengths_ang": {"Hf": [2.59], "surface Al": [2.27]}, "height_over_the_clean_face's_outermost_heavy_atom_ang": 2.4, "binding_energy_eV": {"r²SCAN": 204.63, "HSE06": 204.63, "PBEsol": 204.63}, "shifts": [{"from": "free HfCl4's Cl bonded to Hf", "eV": {"r²SCAN": -1.5, "HSE06": -1.52, "PBEsol": -1.51}, "initial-state_part_in_r²SCAN_eV": -0.63, "final-state_part_in_r²SCAN_eV": -0.87}], "in_r²SCAN": {"bader_charge_without_and_with_the_hole_e": [-0.74, 0.01], "species'_gain_of_bader_electrons_with_the_hole": 0.19, "correction_for_the_hole's_images_already_included_eV": 2.44}}, {"line": "Cl 2p3/2", "atom": "Cl3", "which_is": "Cl in HfCl4, bonded to Hf, and to Al of the surface", "atoms_like_it_with_itself": 1, "bond_lengths_ang": {"Hf": [2.56], "surface Al": [2.29]}, "height_over_the_clean_face's_outermost_heavy_atom_ang": 2.6, "binding_energy_eV": {"r²SCAN": 205.15, "HSE06": 205.15, "PBEsol": 205.13}, "shifts": [{"from": "free HfCl4's Cl bonded to Hf", "eV": {"r²SCAN": -0.98, "HSE06": -1.0, "PBEsol": -1.01}, "initial-state_part_in_r²SCAN_eV": -0.14, "final-state_part_in_r²SCAN_eV": -0.84}], "in_r²SCAN": {"bader_charge_without_and_with_the_hole_e": [-0.73, 0.02], "species'_gain_of_bader_electrons_with_the_hole": 0.2, "correction_for_the_hole's_images_already_included_eV": 2.46}}, {"line": "Cl 2p3/2", "atom": "Cl4", "which_is": "Cl in HfCl4, bonded to Hf", "atoms_like_it_with_itself": 1, "bond_lengths_ang": {"Hf": [2.41]}, "height_over_the_clean_face's_outermost_heavy_atom_ang": 2.7, "binding_energy_eV": {"r²SCAN": 203.32, "HSE06": 203.31, "PBEsol": 203.38}, "shifts": [{"from": "free HfCl4's Cl bonded to Hf", "eV": {"r²SCAN": -2.81, "HSE06": -2.84, "PBEsol": -2.76}, "initial-state_part_in_r²SCAN_eV": -1.74, "final-state_part_in_r²SCAN_eV": -1.07}], "in_r²SCAN": {"bader_charge_without_and_with_the_hole_e": [-0.63, 0.06], "species'_gain_of_bader_electrons_with_the_hole": 0.19, "correction_for_the_hole's_images_already_included_eV": 2.5}}, {"line": "O 1s", "atom": "O5", "which_is": "surface O bonded to 3 Al, and to Hf of the species", "atoms_like_it_with_itself": 3, "bond_lengths_ang": {"Al": [1.82, 1.93, 2.01], "species Hf": [2.12]}, "height_over_the_clean_face's_outermost_heavy_atom_ang": -0.1, "binding_energy_eV": {"r²SCAN": 536.47, "HSE06": 536.41, "PBEsol": 536.54}, "shifts": [{"from": "the substrate's own line", "eV": {"r²SCAN": 1.13, "HSE06": 1.18, "PBEsol": 1.08}, "initial-state_part_in_r²SCAN_eV": 1.24, "final-state_part_in_r²SCAN_eV": -0.11}], "in_r²SCAN": {"bader_charge_without_and_with_the_hole_e": [-1.57, -0.93], "range_of_the_like_atoms'_initial-state_shifts_from_this_one_eV": [-0.34, 0.0], "correction_for_the_hole's_images_already_included_eV": 2.26}}, {"line": "Al 2p3/2", "atom": "Al6", "which_is": "surface Al bonded to 3 O, and to Cl of the species", "atoms_like_it_with_itself": 3, "bond_lengths_ang": {"O": [1.68, 1.72, 1.82], "species Cl": [2.25]}, "height_over_the_clean_face's_outermost_heavy_atom_ang": 0.4, "binding_energy_eV": {"r²SCAN": 79.11, "HSE06": 79.05, "PBEsol": 78.94}, "shifts": [{"from": "the substrate's own line", "eV": {"r²SCAN": 0.42, "HSE06": 0.48, "PBEsol": 0.46}, "initial-state_part_in_r²SCAN_eV": 0.21, "final-state_part_in_r²SCAN_eV": 0.21}], "in_r²SCAN": {"bader_charge_without_and_with_the_hole_e": [2.46, 2.86], "correction_for_the_hole's_images_already_included_eV": 2.27}}], "agreement_of_the_functionals": {"shifts_whose_sign_they_agree_on": 6, "shifts_whose_sign_they_disagree_on": 0, "their_mean_span": "0.06 eV, or 4% of the shifts' mean size"}, "clean_face's_top_atoms'_binding_energies_in_r²SCAN_eV": ["Al bonded to 3 O, 0.0 Å deep: 79.04", "O bonded to 3 Al, 0.1 Å deep: 535.48", "Al bonded to 6 O, 1.0 Å deep: 78.19", "Al bonded to 6 O, 1.3 Å deep: 78.65"], "structure": {"about": "In Å, with z along the outward normal. The atoms with lines are numbered, and the rest of the species and the slab's nearest atoms follow.", "cell_ang": [[12.576, 0.0, 0.0], [-6.288, 10.891, 0.0], [0.0, 0.0, 20.0]], "atoms": ["Hf1 0.00 0.00 0.00", "Cl2 1.90 1.52 0.89", "Cl3 -1.60 1.70 1.04", "Cl4 1.45 -1.52 1.19", "O5 -1.15 -0.75 -1.61", "Al6 -1.09 -2.51 -1.15", "Cl -1.61 -1.85 0.93", "O -2.33 -3.50 -1.70", "O 0.50 -2.93 -1.67", "Al -2.78 -0.31 -2.54", "Al -0.10 0.22 -3.02", "O 1.33 -0.26 -1.57", "Al 2.70 0.84 -1.13", "O -0.32 1.60 -1.58", "Al -1.92 2.29 -1.15", "O -1.68 0.64 -3.82", "O 0.31 -1.37 -3.81", "O -2.49 -1.75 -3.78", "O -3.13 1.22 -1.69", "O -3.88 -1.42 -1.65", "O 2.33 2.35 -1.81", "Al -1.91 -5.00 -2.55", "O -0.39 -5.40 -1.65", "O -0.79 -4.03 -3.82", "Al -3.69 -2.92 -2.81", "Al 0.78 -4.45 -2.80", "Al 1.68 -1.87 -2.52", "O 3.19 -2.28 -1.64", "Al -1.00 -2.41 -4.68", "O -2.17 3.90 -1.64"]}, "run_times": ["the ground state of a slab in VASP, in PBEsol and then r²SCAN and then HSE06, with its answer to a field (145 atoms): 1,943 s on 16 vCPUs (AMD EPYC).", "a core hole of a slab in VASP, in PBEsol and then r²SCAN and then HSE06, 6 runs (145 atoms): 1,005 to 1,521 s each on 16 vCPUs (AMD EPYC)."]}